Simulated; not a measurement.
{"formula": "Mg2Mo3O8", "space_group": "P6_3mc", "property": "dielectric response", "method": {"name": "r²SCAN+U (U = 2.7 eV on Mo) perturbation theory, at 0 K", "program": "dft", "known_error": "In our tests against measurements, in r²SCAN without a U, electronic permittivities over 5, in transition metals' compounds, were typically 16% too high (12 crystals), and static ones under 20 in those compounds were 13% off (10, mostly measured at room temperature)."}, "notes": ["The indices and the reflectance, at normal incidence, hold well below the gap and above the vibrations, and the polarisability is by Clausius and Mossotti's relation. A single permittivity is a mean over directions, and the single index and the reflectance follow from the mean electronic permittivity. The principal indices are listed lowest first, and the birefringence is their spread.", "Tensors have x along a and y in the plane of a and b, and a Born tensor is that of the atom at its site's listed position, with a row for each direction of the field. An element's sites are numbered in the structure's order.", "The listed frequencies are harmonic, at Γ and transverse, with each degenerate set given once. Stability away from Γ wasn't calculated.", "The static permittivity is for a cell that keeps its shape, so it leaves out any part from a piezoelectric strain.", "The remaining notes are on the crystal's structure and ground state.", "In our tests on oxides, the gap in r²SCAN with a U missed measured ones by 0.5 eV on average, and was about as often too wide as too narrow.", "A U works against bonds between atoms of Mo or W, and favours moments in their place: in our tests with r²SCAN, it removed the pairs of MoO₂'s measured structure, and took the real La₂Mo₂O₇ from 9 to 67 meV per atom above the hull. This crystal has such bonds, so its energy above the hull is probably too high."], "values": {"static_permittivity": 11.3, "electronic_permittivity": 5.53, "ionic_permittivity": 5.81, "refractive_index": 2.35, "principal_refractive_indices": [1.903, 2.545, 2.545], "birefringence": 0.642, "reflectance_below_the_gap": 0.163, "electronic_polarisability_Å3_per_formula_unit": 20.5, "static_permittivity_tensor": [[13.6, 0, 0], [0, 13.6, 0], [0, 0, 6.73]], "electronic_permittivity_tensor": [[6.48, 0, 0], [0, 6.48, 0], [0, 0, 3.62]], "born_charges_e": [{"site": "Mg1", "mean": 2.2, "tensor": [[2.0, 0, 0], [0, 2.0, 0], [0, 0, 2.59]]}, {"site": "Mg2", "mean": 2.57, "tensor": [[2.3, 0, 0], [0, 2.3, 0], [0, 0, 3.12]]}, {"site": "Mo", "mean": 3.32, "tensor": [[4.27, -0.58, -1.32], [-0.58, 3.59, 0.76], [-0.61, 0.35, 2.11]]}, {"site": "O1", "mean": -0.48, "tensor": [[-0.14, 0, 0], [0, -0.14, 0], [0, 0, -1.15]]}, {"site": "O2", "mean": -2.63, "tensor": [[-3.19, 0, 0], [0, -3.19, 0], [0, 0, -1.49]]}, {"site": "O3", "mean": -1.36, "tensor": [[-1.55, 0.38, -0.7], [0.38, -1.12, 0.4], [-0.49, 0.28, -1.42]]}, {"site": "O4", "mean": -2.51, "tensor": [[-2.25, -1.16, 0.07], [-1.16, -3.58, -0.04], [0.17, -0.1, -1.71]]}], "infrared_active_frequencies_cm-1": [201, 239, 273, 303, 330, 351, 353, 380, 393, 443, 469, 472, 485, 488, 518, 587, 588, 653, 741, 751, 809], "permittivity_that_each_adds": [0.34, 0.05, 0.32, 0.01, 0.11, 0.62, 0.58, 0.51, 0.02, 1.04, 0.36, 0.0, 0.63, 0.23, 0.62, 0.05, 0.0, 0.01, 0.04, 0.18, 0.09], "other_optical_frequencies_cm-1": [79, 150, 151, 157, 203, 223, 279, 285, 318, 358, 372, 378, 381, 382, 399, 400, 407, 441, 457, 469, 489, 518, 531, 587, 591, 671, 757, 758, 853], "highest_polar_longitudinal_frequency_cm-1": 855}, "structure": {"cell": {"a": 5.764, "c": 9.909}, "sites": [["Mg", "2b", "1/3", "2/3", 0], ["Mg", "2b", "1/3", "2/3", 0.4347], ["Mo", "6c", 0.1456, 0.8544, 0.6964], ["O", "2a", 0, 0, 0.0532], ["O", "2b", "1/3", "2/3", 0.8021], ["O", "6c", 0.1678, 0.8322, 0.3129], ["O", "6c", 0.4873, 0.5127, 0.5801]], "relaxed_in": "r²SCAN+U (U = 2.7 eV on Mo)", "starting_structure": "a measured one from the Crystallography Open Database"}, "ground_state": {"method": "r²SCAN+U", "program": "dft", "energy_above_hull_meV_per_atom": 68, "magnetic_order": "none"}, "notes_on_the_results": {"notes": ["Of the 5.81 that the ions add to the mean permittivity, 1.04 comes from the vibration at 443 cm⁻¹ (kinetic energy 89% O and 10% Mo), 0.63 from that at 485 cm⁻¹ (96% O) and 0.62 from that at 518 cm⁻¹ (90% O). The lowest vibration that adds 0.1 or more is at 201 cm⁻¹ (79% Mo and 15% O), and adds 0.34. The polar vibrations' mean frequency, weighted by what each adds and taken over inverse squares, is 374 cm⁻¹.", "The lowest optical vibration's kinetic energy is 74% Mo and 23% O, and the highest one's 86% O and 13% Mo."]}, "run_times": {"this_property": ["r²SCAN+U DFPT Γ-point phonons, permittivity and Born charges with their ground state (26 atoms, 75 k-points, 144-point k-mesh for the field's response in a reduced basis): 24 min on 16 vCPUs (Intel Xeon)."]}}